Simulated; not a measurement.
{"formula": "Ca2Fe(PO4)2·4H2O", "space_group": "P-1", "property": "magnetic ground state among collinear orders", "method": {"name": "r²SCAN+U (U = 2.5 eV on Fe)", "program": "dft", "known_error": "On oxides and halides with a U in our tests, it told rightly whether a magnet has a net moment or is an antiferromagnet in 158 of 184, missed measured ordered moments by 0.3 μB on average, and gave an order to 10 of 11 that really have none. Its competing phases and elements may have used any of our builds. Put on one zero, their energies agreed within 0.13 meV per atom in nine of ten, but about one magnetic run in fifty ended in another state."}, "notes": ["The moments are spins alone, and a site's is that within a sphere whose radius is about 0.4 of its atom's shortest bond.", "A label such as O1 counts that element's sites, in the structure's order.", "In our tests on oxides, the gap in r²SCAN with a U missed measured ones by 0.5 eV on average, and was about as often too wide as too narrow."], "caution": "Some of these results are doubtful; see the notes after them.", "values": {"magnetic_order": "ferromagnetic", "kind_of_order_is_decided_in_this_method": false, "net_moment_μB_per_formula_unit": 4.0, "magnetisation_T": 0.2, "site_moments_μB": {"Fe": 3.44, "O1": 0.03}, "list_of_orders": [{"order": "spins opposed in all of the Fe–Fe pairs at 5.89 Å, all at 6.42 Å and none at 6.83 Å", "energy_meV_per_magnetic_atom": -0.2}, {"order": "spins opposed in all of the Fe–Fe pairs at 5.89 Å, none at 6.42 Å and all at 6.83 Å", "energy_meV_per_magnetic_atom": -0.2}, {"order": "spins opposed in none of the Fe–Fe pairs at 5.89 Å, all at 6.42 Å and none at 6.83 Å", "energy_meV_per_magnetic_atom": -0.1}, {"order": "spins opposed in all of the Fe–Fe pairs at 5.89 Å, all at 6.42 Å and all at 6.83 Å", "energy_meV_per_magnetic_atom": -0.1}, {"order": "parallel spins", "energy_meV_per_magnetic_atom": 0}]}, "structure": {"cell": {"a": 5.889, "b": 6.42, "c": 6.829, "alpha": 70.37, "beta": 78.31, "gamma": 75.53}, "sites": [["Ca", "2i", 0.294, 0.3395, 0.2098], ["Fe", "1a", 0, 0, 0], ["H", "2i", 0.1795, 0.8574, 0.3761], ["H", "2i", 0.2335, 0.8275, 0.7097], ["H", "2i", 0.3225, 0.0572, 0.6758], ["H", "2i", 0.3739, 0.8353, 0.1937], ["P", "2i", 0.2267, 0.4367, 0.717], ["O", "2i", 0.0224, 0.3307, 0.873], ["O", "2i", 0.1141, 0.6874, 0.6248], ["O", "2i", 0.2396, 0.9472, 0.2337], ["O", "2i", 0.3105, 0.9044, 0.7771], ["O", "2i", 0.32, 0.3167, 0.5497], ["O", "2i", 0.4255, 0.4086, 0.847]], "relaxed_in": "r²SCAN+U (U = 2.5 eV on Fe)", "starting_structure": "a measured one from the Crystallography Open Database"}, "ground_state": {"method": "r²SCAN+U", "program": "dft", "energy_above_hull_meV_per_atom": 0}, "notes_on_the_results": {"notes": ["By their coarse meshes of k-points, the list's energies can be several meV off.", "The lowest orders that were compared lie within 1 meV per magnetic atom of each other, so in this method the crystal would order only below about 10 K, if at all, unless other pairs of spins couple more strongly.", "The magnetic order is undecided, since the lowest states are too close to rank with confidence. One of them has opposed spins and no net moment, and the values are for another.", "No state is clearly lower than this one, of those found from nine collinear starts. The list's distances and energies, per Fe, are from rougher runs with fewer k-points, on the structure relaxed from parallel spins. With the full k-points, and relaxed only where that promised a gain, the best other state lies 0.2 meV per Fe lower. That is so slight that parallel spins are shown by convention. The list leaves out further states, from −0.1 up.", "The electrons with a U may settle in several states, and this is the lowest that a search found in this cell."]}}